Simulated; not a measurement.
{"formula": "Mg2Si", "space_group": "Fm-3m", "property": "sound speeds, the Debye temperature, and rough estimates of the thermal conductivity", "method": {"name": "Christoffel's equation for sound, starting from the crystal as relaxed in SCAN", "program": "VASP 6.6.1", "run_in": "SCAN", "by_quantity": ["Debye temperature, longitudinal speed of sound, transverse speed of sound: SCAN, from the elastic constants"], "in_general": "The elastic constants, from strained cells in the ground state's own method, give the speeds and the Debye temperature. Cahill's model gives the conductivity of a glass, and Slack's formula a rough one for the crystal, with no scattering calculated and the anharmonicity guessed from Poisson's ratio. In our test on 51 measured crystals, with r²SCAN's elastic constants, Slack's was typically off by a factor of 2.6, either way. The ground state's own program gives the stresses. Our own scripts fit the elastic constants to them, and apply the published formulas."}, "values": {"longitudinal_sound_speed_of_a_polycrystal_in_km/s": 7.99, "shear_sound_speed_of_a_polycrystal_in_km/s": 5.08, "Debye_mean_of_the_sound_speeds_in_km/s": 5.59, "highest_sound_speed_in_any_direction_in_km/s": 8.04, "lowest_sound_speed_in_any_direction_in_km/s": 5.05, "acoustic_impedance_of_a_polycrystal_in_MRayl": 16.2, "Debye_temperature_from_the_elastic_constants_in_K": 603, "least_lattice_thermal_conductivity_at_300_K_by_Cahill's_model_in_W/(m_K)": 1.08, "lattice_thermal_conductivity_at_300_K_by_Slack's_formula_in_W/(m_K)": 63.1}, "structure": {"cell": {"a": 6.314}, "sites": [["Mg", "8c", 0.25, 0.25, 0.25], ["Si", "4a", 0, 0, 0]], "relaxed_in": "SCAN", "starting_structure": "a measured one from the Crystallography Open Database"}, "notes_on_the_results": {"notes": ["Sound, from the elastic constants by VASP's SCAN: in a polycrystal 7.99 km/s lengthwise and 5.08 in shear, from a bulk modulus of 59.6 GPa, a shear modulus of 52.3 GPa and a density of 2.02 g/cm³. Its acoustic impedance is 16.2 MRayl.", "The three waves' speeds in km/s are 8.04, 5.05 and 5.05 along a. Over all directions they range from 5.05 to 8.04.", "Debye temperature: 603 K, from a mean speed of 5.59 km/s, which is over the single crystal's directions and weights the slowest waves most.", "Cahill's model gives 1.08 W/(m K) at 300 K for the conductivity that its lattice would have as a glass, which is roughly the least that it could have.", "Slack's formula gives 63 W/(m K) at 300 K, for 3 atoms in the primitive cell and a Grüneisen parameter of 1.15, which is only guessed from Poisson's ratio, 0.16. No scattering of phonons was calculated."]}, "run_times": {"this_calculation": ["The learned potential PET-OMat, finite-difference Hessian to precondition DFT's relaxation, 2 runs (3 atoms): 10 s each on 4 vCPUs (AMD EPYC).", "VASP, SCAN relaxation in a fixed cell for the elastic constants, 2 runs (3 atoms, 9×9×9 k-mesh, 2 steps): 29 to 30 s each on 16 vCPUs (AMD EPYC).", "Together these used 17 vCPU-minutes."]}}